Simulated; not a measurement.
{"formula": "C12H24MnN10O10", "space_group": "P-1", "property": "effective masses", "method": {"name": "r²SCAN+rVV10 without spin–orbit coupling or phonons, as the bare bands' conductivity masses, averaged over each edge's carriers at 300 K", "program": "The DFT code and BoltzTraP2 26.3.1"}, "notes": ["A carrier's mass is the harmonic mean over directions.", "The distance to the next band is the least at one k-point, among the states within 0.1 eV of the edge.", "A density-of-states mass is that of one band with both spins which would hold as many carriers.", "The moments are held in their order, which a real crystal may have lost at 300 K. Another order, even of nearly the same energy, can halve or double a heavy mass.", "Values are capped at 50 mₑ. A heavier mass is only rough, and the interpolation's noise can make it far too light.", "Coordinates of k are in the reciprocal axes of the conventional cell.", "The remaining notes are on the crystal's structure and ground state.", "Without a U, the gap in r²SCAN+rVV10 of a compound with moments on an open d shell can be several times too narrow.", "r²SCAN+rVV10 can choose the wrong magnetic order, or give one to a crystal that really has none."], "caution": "Some of these results are doubtful; see the notes after them.", "values": {"electron_mass_mₑ": 20, "electron_masses_by_direction_mₑ": {"at 14° from the normal to the bc plane": 8.6, "at 14° from b": 32, "normal to the ab plane": "over 50"}, "electron_density_of_states_mass_mₑ": 12, "effective_density_of_conduction_states_at_300_K_per_cm3": 1.1e+21, "conduction_bottom_at": "zone-boundary point k = (0, 0, 0.5)", "distance_to_the_next_conduction_band_of_its_spin_eV": 0.26, "distance_to_the_conduction_bottom_of_the_other_spin_eV": 0.0, "hole_mass_mₑ": "over 50", "hole_masses_by_direction_mₑ": {"at 8° from [1−10]": 29, "at 7° from [110]": "over 50", "normal to the ab plane": "over 50"}, "hole_density_of_states_mass_mₑ": 9.6, "effective_density_of_valence_states_at_300_K_per_cm3": 7.5e+20, "valence_top_at": "zone-boundary point k = (0.5, 0, 0)", "distance_to_the_next_valence_band_of_its_spin_eV": 0.27, "distance_to_the_valence_top_of_the_other_spin_eV": 1.7}, "structure": {"cell": {"a": 7.588, "b": 7.551, "c": 9.66, "alpha": 77.11, "beta": 82.38, "gamma": 66.09}, "sites": [["Mn", "1a", 0, 0, 0], ["C", "2i", 0.1194, 0.5201, 0.7584], ["C", "2i", 0.2135, 0.5237, 0.5063], ["C", "2i", 0.2849, 0.0068, 0.3707], ["C", "2i", 0.355, 0.4279, 0.406], ["C", "2i", 0.4171, 0.2587, 0.6905], ["C", "2i", 0.4863, 0.7426, 0.5517], ["O", "2i", 0.0708, 0.0835, 0.7735], ["O", "2i", 0.0674, 0.675, 0.4792], ["O", "2i", 0.2152, 0.7072, 0.011], ["O", "2i", 0.2225, 0.095, 0.0437], ["O", "2i", 0.4464, 0.1871, 0.8174], ["N", "2i", 0.2563, 0.4294, 0.6475], ["N", "2i", 0.3686, 0.4718, 0.2621], ["N", "2i", 0.3796, 0.8006, 0.667], ["N", "2i", 0.4555, 0.8288, 0.4123], ["N", "2i", 0.4732, 0.6658, 0.7786], ["H", "2i", 0.0016, 0.1857, 0.6953], ["H", "2i", -0.0043, 0.4783, 0.7708], ["H", "2i", 0.0708, 0.6792, 0.727], ["H", "2i", 0.1799, 0.9851, 0.7273], ["H", "2i", 0.1796, 0.9711, 0.3284], ["H", "2i", 0.1913, 0.4726, 0.8578], ["H", "2i", 0.221, 0.0716, 0.464], ["H", "2i", 0.2662, 0.6311, 0.1044], ["H", "2i", 0.2826, 0.1453, 0.9567], ["H", "2i", 0.3244, 0.6816, 0.9399], ["H", "2i", 0.3311, 0.9925, 0.096], ["H", "2i", 0.3262, 0.1104, 0.2898]], "relaxed_in": "r²SCAN+rVV10", "starting_structure": "a measured one from the Crystallography Open Database"}, "ground_state": {"method": "r²SCAN+rVV10", "program": "dft", "energy_above_hull_meV_per_atom": 164, "magnetic_order": "ferromagnetic", "kind_of_order_is_decided_in_this_method": false}, "notes_on_the_results": {"notes": ["Electrons, whose edge lies at the zone-boundary point k = (0, 0, 0.5): 8.62 mₑ at 14° from the normal to the bc plane, 31.9 at 14° from b and 320 normal to the ab plane, with a harmonic mean of 19.9. Their density-of-states mass, that of one band with both spins which would hold as many carriers as all their valleys do, is 12.4 mₑ. At the edge's own wavevector, the next band of its spin lies 0.32 eV higher. Among the states within 0.1 eV of the edge, that vertical distance falls to about 0.26 eV. The other spin's edge lies at about the same level.", "Holes, whose edge lies at the zone-boundary point k = (0.5, 0, 0): 28.8 mₑ at 8° from [1−10], 69 at 7° from [110] and 2000 normal to the ab plane, with a harmonic mean of 60. Their density-of-states mass, that of one band with both spins which would hold as many carriers as all their valleys do, is 9.63 mₑ. At the edge's own wavevector, the next band of its spin lies 0.33 eV lower. Among the states within 0.1 eV of the edge, that vertical distance falls to about 0.27 eV. The other spin's edge lies about 1.70 eV lower.", "The gap of these bands, 1.97 eV, is well under HSE06's, 3.82, so their edges may be other states than the real ones, or have other shapes.", "The remaining notes are on the crystal's structure and ground state.", "Its volume ends 8% smaller and its cell's b ends 7% shorter than in the measured structure from which it began. The calculation leaves out thermal and zero-point expansion.", "The magnetic order is undecided, since the lowest states are too close to rank with confidence. The spins lie 7.6 Å or more apart and hardly couple, so they would be paramagnetic at all but the lowest temperatures."], "on_the_method": {"known_error": "We have no test on magnets or on crystals of molecules or on bands as narrow as its electrons' and holes', whose masses depend strongly on the functional, and whose real carriers often hop as small polarons."}}, "run_times": {"this_property": ["r²SCAN+rVV10 single point with band energies, 4 runs (57 atoms, 90 k-points, spin-polarised): from 81 s (bands at 61 k-points) to 3.2 min (bands at 320 k-points) on 16 vCPUs (Intel Xeon), summing to 9.0 min.", "BoltzTraP2, band interpolation and Boltzmann transport (57 atoms, 6 bands, 254 irreducible k-points): 4 s on 4 vCPUs (AMD EPYC).", "Together these used 2.4 vCPU-hours."]}}